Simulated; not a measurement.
{"formula": "Sr2VMoO6", "space_group": "Cmmm", "property": "magnetic ground state among collinear orders", "method": {"name": "r²SCAN+U (U = 1 eV on V and 2.7 eV on Mo)", "program": "our DFT code", "known_error": "On oxides and halides with a U in our tests, it told rightly whether a magnet has a net moment or is an antiferromagnet in 158 of 184, missed measured ordered moments by 0.3 μB on average, and gave an order to 10 of 11 that really have none. Its competing phases and elements may have used any of our builds. Put on one zero, their energies agreed within 0.13 meV per atom in nine of ten, but about one magnetic run in fifty ended in another state."}, "notes": ["The moments are spins alone, and a site's is that within a sphere whose radius is about 0.4 of its atom's shortest bond. That holds only a third to three quarters of a 4d or 5d ion's spin.", "A label such as V2 counts that element's sites, in the structure's order.", "In r²SCAN+U, our DFT code puts Mo₂O₃, of which our lists have no measured sample, 0.2 eV per Mo below a mixture of Mo and MoO₂, with the metal at its fitted energy. VASP, whose U acts on other orbitals, puts it 0.1 eV above. So the energy of a reaction in which trivalent Mo changes its valence is unsure by a few tenths of an eV per Mo, which can bear on the energy above the hull.", "The gap in r²SCAN+U may be too narrow, but a U on Mo or W can also open a gap in a crystal that is really a metal.", "A U can give moments to a compound with one d electron that really has none, as it does the metal SrVO₃, and VO₂, whose ions really pair.", "With a U, an order of the d orbitals can distort a crystal far more than it really does."], "caution": "Some of these results are doubtful; see the notes after them.", "structure": {"cell": {"a": 7.825, "b": 7.863, "c": 7.92}, "sites": [["Sr", "8m", 0.25, 0.25, 0.2505], ["V", "2a", 0, 0, 0], ["V", "2d", 0, 0, 0.5], ["Mo", "2b", 0.5, 0, 0], ["Mo", "2c", 0.5, 0, 0.5], ["O", "4g", 0.2371, 0, 0], ["O", "4h", 0.2475, 0, 0.5], ["O", "4i", 0, 0.2484, 0], ["O", "4j", 0, 0.2484, 0.5], ["O", "4k", 0, 0, 0.2566], ["O", "4l", 0, 0.5, 0.2461]], "relaxed_in": "r²SCAN+U (U = 1 eV on V and 2.7 eV on Mo)", "starting_structure": "a calculated one from the Materials Project"}, "values": {"magnetic_order": "ferrimagnetic", "kind_of_order_is_decided_in_this_method": false, "net_moment_μB_per_formula_unit": 0.0, "site_moments_μB": {"V2": 0.89, "V1": -0.88, "Mo2": 0.95, "Mo1": -0.9}, "list_of_orders": [{"order": "the ground state's order (spins opposed in all of the V–V pairs at 3.94 Å, all of the Mo–Mo pairs at 3.94 Å, none of the Mo–V pairs at 3.95 Å and none of the V–V pairs at 5.58 Å)", "energy_meV_per_magnetic_atom": -34}, {"order": "spins opposed in none of the V–V pairs at 3.94 Å, none of the Mo–Mo pairs at 3.94 Å, half of the Mo–V pairs at 3.95 Å and all of the V–V pairs at 5.58 Å (0.8 to 1.3 μB on V)", "energy_meV_per_magnetic_atom": -30}, {"order": "spins opposed in none of the V–V pairs at 3.94 Å, all of the Mo–Mo pairs at 3.94 Å, half of the Mo–V pairs at 3.95 Å and none of the V–V pairs at 5.58 Å (0.8 to 1.3 μB on V and 0.5 to 0.9 μB on Mo)", "energy_meV_per_magnetic_atom": -25}, {"order": "parallel spins (0.9 to 1.4 μB on V)", "energy_meV_per_magnetic_atom": 0}]}, "ground_state": {"method": "r²SCAN+U", "program": "our DFT code", "energy_above_hull_meV_per_atom": 16}, "notes_on_the_results": {"notes": ["By their coarse meshes of k-points, the list's energies can be several meV off.", "The crystal's structure is within 0.1 Å of space group P4/mmm.", "The crystal's relaxation began in space group P4/mmm with 20 atoms in the primitive cell, and didn't keep that symmetry.", "Another structure of this formula, one built by analogy with a form of Sr₂MnMoO₆, in space group I4/m, lies 8 meV per atom below the crystal.", "The lowest calculated mixture of competing phases rests on the fitted energy of Mo, with which that metal's compounds are usually off by 0.1 eV for each of its atoms, and seldom by over 0.3. Alloys and other metal-rich compounds of Mo are left out in r²SCAN+U, and one of them might lower the mixture.", "The magnetic order is undecided, since the states that were compared may fill their orbitals differently. The values are for the one that ends lowest. Spins are parallel out to 3.93 Å, and opposed in all of the Mo1–Mo2 pairs at 3.96 Å and in all of the V1–V2 pairs at 3.96 Å. The pairs that O bridges at over 140° are Mo–O–V at 3.91 Å (180°) and 3.93 Å (180°), all parallel; Mo–O–Mo at 3.96 Å (180°), all opposed; and V–O–V at 3.96 Å (180°), all opposed.", "This is the lowest state found from 23 collinear starts. The list's distances and energies, per V or Mo atom, are from rougher runs with fewer k-points, on the structure relaxed from parallel spins. With the two compared states relaxed and with the full k-points, this state lies 45 meV per V or Mo atom below parallel spins. The list leaves out further states, from −19.7 up.", "This order drops a symmetry axis through the V and Mo ions, whose partly filled d level can then take a filling of its orbitals that parallel spins may have missed. So its difference from parallel spins may not be a coupling of the spins, and the order is in doubt.", "This order would keep the crystal's symmetry, but gains by a distortion that changes it, to which another order led.", "The electrons with a U may settle in several states, and this is the lowest that a search found in this cell. The orbitals with a U have less symmetry than the starting structure, and the atoms were free to follow."]}}